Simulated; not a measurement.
{"formula": "HgO", "space_group": "I4/mmm", "property": "orbital make-up of the electronic states", "method": {"name": "r²SCAN, with Löwdin's projections of the states", "program": "our DFT code", "known_error": "In our tests on 61 crystals, our DFT code and VASP agreed within 0.05 eV on a centre and 1 point on a share nine times in ten, but another choice of orbitals often changes a share by 10 to 60% of itself, and typically moves a centre by 0.1 eV, or by 0.3 for an early metal's d and 0.7 for a metal's p."}, "notes": ["Our DFT code projects the states on free atoms' orbitals, made orthogonal by Löwdin's method, and our own script averages over energy, so counts and shares are approximate.", "A shell's centre is the mean energy of the middle 80% of its filled states, over all its element's atoms, and its marks are the means around their 10% and 90% points. Its count includes its share of the bonds, so a formally empty shell has one too.", "What a shell has below the lowest energy that is counted, as in the 2s bands of N, O and F, is left out, so its count can be short.", "Energies are from the Fermi level, and states are counted down to −12 eV, or −17 for Hg 5d. A shell may have gaps between its marks, so its centre is a mean and needn't be a level. Weight in a distant band can pull a mark far out, and the centre too.", "Densities of states are of both spins, and are converged to about 5%, except beside narrow peaks and in dips. Those at the Fermi level are averaged over about 0.1 eV, so beside a steep edge they take in its tail.", "The rest of the states lies in shells that aren't named, such as most elements' outer s, or in no orbital, as between the atoms. Most metals' empty p shells aren't projected on, so their neighbours' counts and shares take in part of that weight.", "These states are calculated without spin–orbit coupling, which would split Hg 5d."], "structure": {"cell": {"a": 3.392, "c": 4.985}, "sites": [["Hg", "2a", 0, 0, 0], ["O", "2b", 0, 0, 0.5]], "relaxed_in": "r²SCAN", "starting_structure": "a calculated one from the Open Quantum Materials Database"}, "values": {"filled_shells": {"Hg 5d": {"electrons_per_atom": 9.9, "centre_eV": -5.64, "lower_mark_eV": -6.7, "upper_mark_eV": -3.5}, "O 2p": {"electrons_per_atom": 5.1, "centre_eV": -2.84, "lower_mark_eV": -6.5, "upper_mark_eV": -0.6}}, "states_at_the_fermi_level_per_eV_per_atom": 0.22, "mean_states_per_eV_per_atom_in_ranges_from_the_fermi_level": {"−1.5 to 0 eV": 0.63, "−0.3 to 0 eV": 0.43, "0 to 0.3 eV": 0.078, "0 to 1.5 eV": 0.053}, "shares_at_the_fermi_level_percent": {"O 2p": 74, "Hg 5d": 20, "the rest": 5}, "states_at_the_fermi_level_per_eV_per_atom_of_its_element": {"Hg 5d": 0.089, "O 2p": 0.33}}, "ground_state": {"method": "r²SCAN", "program": "our DFT code", "energy_above_hull_meV_per_atom": 163, "magnetic_order": "none"}, "notes_on_the_results": {"notes": ["Within 1.5 eV of the Fermi level the density of states, per eV and atom and averaged over about 0.1 eV, is highest (0.74) at the lower end of that range. Within 1.5 eV of the Fermi level it is lowest (0.028) at +0.30 eV.", "The remaining notes are on the crystal's structure and ground state.", "The crystal lies 163 meV per atom above another structure of this formula, a measured one (COD 9012530) in space group Pnma."]}, "run_times": {"this_property": ["Our DFT code, r²SCAN single point with density of states (2 atoms, 14×14×14 k-mesh, 26×26×26 k-mesh for the density of states): 6 s on 4 vCPUs (AMD EPYC)."]}}